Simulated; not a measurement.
{"formula": "FeIr", "space_group": "Pnma", "property": "orbital make-up of the electronic states", "method": {"name": "r²SCAN, with Löwdin's projections of the states", "program": "our DFT code", "known_error": "In our tests on 61 crystals, our DFT code and VASP agreed within 0.05 eV on a centre and 1 point on a share nine times in ten, but another choice of orbitals often changes a share by 10 to 60% of itself, and typically moves a centre by 0.1 eV, or by 0.3 for an early metal's d and 0.7 for a metal's p."}, "notes": ["Our DFT code projects the states on free atoms' orbitals, made orthogonal by Löwdin's method, and our own script averages over energy, so counts and shares are approximate.", "A shell's centre is the mean energy of the middle 80% of its filled states, over all its element's atoms, and its marks are the means around their 10% and 90% points. Its count includes its share of the bonds, so a formally empty shell has one too.", "Energies are from the Fermi level, and states are counted down to −12 eV. A shell may have gaps between its marks, so its centre is a mean and needn't be a level. Weight in a distant band can pull a mark far out, and the centre too.", "Densities of states are of both spins, and are converged to about 5%, except beside narrow peaks and in dips. Those at the Fermi level are averaged over about 0.1 eV, so beside a steep edge they take in its tail.", "The rest of the states lies in shells that aren't named, such as most elements' outer s, or in no orbital, as between the atoms. Most metals' empty p shells aren't projected on, so their neighbours' counts and shares take in part of that weight.", "These states are calculated without spin–orbit coupling, which would split Ir 5d.", "The remaining notes are on the crystal's structure and ground state.", "r²SCAN puts the magnetic metals Cr, Fe and Co too low in energy beside many of their compounds, so one that has been made can seem unstable, most of all where that element is among its competing phases.", "r²SCAN can give a metal moments that are too large, or that the real one lacks, and can choose the wrong order."], "caution": "The crystal's structure or ground state is in some doubt; see the notes after the results.", "structure": {"cell": {"a": 4.697, "b": 4.29, "c": 5.232}, "sites": [["Fe", "4c", 0.0885, 0.25, 0.1288], ["Ir", "4c", 0.0959, 0.25, 0.6303]], "relaxed_in": "r²SCAN", "starting_structure": "a calculated one from the Alexandria database"}, "values": {"filled_shells": {"Fe 3d": {"electrons_per_atom": 6.6, "centre_eV": -3.36, "lower_mark_eV": -5.7, "upper_mark_eV": -0.9}, "Ir 5d": {"electrons_per_atom": 8.0, "centre_eV": -3.65, "lower_mark_eV": -6.1, "upper_mark_eV": -0.9}}, "states_at_the_fermi_level_per_eV_per_atom": 0.76, "mean_states_per_eV_per_atom_in_ranges_from_the_fermi_level": {"−1.5 to 0 eV": 0.95, "−0.3 to 0 eV": 0.83, "0 to 0.3 eV": 0.73, "0 to 1.5 eV": 1.11}, "shares_at_the_fermi_level_percent": {"Ir 5d": 46, "Fe 3d": 42, "the rest": 11}, "states_at_the_fermi_level_per_eV_per_atom_of_its_element": {"Fe 3d": 0.64, "Ir 5d": 0.7}}, "ground_state": {"method": "r²SCAN", "program": "our DFT code", "energy_above_hull_meV_per_atom": 118, "magnetic_order": "antiferromagnetic"}, "notes_on_the_results": {"notes": ["Within 1.5 eV of the Fermi level the density of states, per eV and atom and averaged over about 0.1 eV, is highest (1.97) at +1.40 eV. Within 1.5 eV of the Fermi level it is lowest (0.68) at +0.30 eV.", "The remaining notes are on the crystal's structure and ground state.", "The crystal lies 118 meV per atom above another structure of this formula, one built by analogy with a form of FeRh, in space group Pm-3m.", "In its magnetic order, a distortion strains the crystal by up to 0.7% and shifts atoms by up to 0.02 Å, which is averaged out in the structure that is given."]}, "run_times": {"this_property": ["Our DFT code, r²SCAN single point with density of states (16 atoms, 200 k-points, 1,500-point k-mesh for the density of states, spin-polarised): 3.2 min on 16 vCPUs (AMD EPYC)."]}}